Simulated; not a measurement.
{"formula": "CdC2H3PO3·H2O", "space_group": "Pmn2_1", "property": "Seebeck coefficient against doping and temperature", "of": {"carriers": "holes"}, "method": {"name": "Boltzmann equation at a constant relaxation time, on r²SCAN's bands with spin–orbit coupling and without rVV10", "program": "The DFT code and BoltzTraP2 26.3.1", "known_error": "In our only tests with gaps over 1 eV in r²SCAN, on three oxides and TiCoSb, whose gaps reach 2.2 eV, it fell short of all 14 measured coefficients, typically by a third. Our checks add no k-points between the lines that a note describes, so a value can occasionally be off by several times what they show, above all where many bands cross near an edge, as in a supercell."}, "notes": ["Each mass is that of one parabolic band with as many holes and the same conductivity or Seebeck coefficient.", "While one sign of carrier conducts, the coefficient depends on how the relaxation time changes with energy, and not on its length. The second set of values has scattering in proportion to the density of states, which in doped crystals missed measurements by more, nearly always falling short, and sometimes had the wrong sign.", "Doping only moves the Fermi level in the static crystal's bands, which is crude at 10²¹ per cm³. Phonon drag and polarons are left out, and whether the crystal can be so doped or so heated isn't calculated.", "The remaining notes are on the crystal's structure and ground state.", "The gap in r²SCAN+rVV10 is typically 20 to 30% too narrow, by our tests."], "caution": "Some of these results are doubtful; see the notes after them.", "values": {"net_doping_per_cm3": [1e+18, 1e+19, 1e+20, 1e+21], "seebeck_coefficient_microvolt_per_K": {"300 K": [635, 437, 242, 78], "600 K": [726, 527, 331, 154], "900 K": [780, 581, 384, 195]}, "seebeck_coefficient_with_scattering_by_density_of_states_microvolt_per_K": {"300 K": [596, 399, 209, 41], "600 K": [674, 476, 279, 92], "900 K": [721, 523, 325, 134]}, "seebeck_coefficient_by_axis_microvolt_per_K": {"a": {"300 K": [642, 444, 249, 94], "600 K": [747, 549, 353, 178], "900 K": [799, 601, 404, 212]}, "b": {"300 K": [554, 355, 156, 13], "600 K": [658, 461, 268, 158], "900 K": [784, 586, 394, 247]}, "c": {"300 K": [635, 437, 241, 61], "600 K": [702, 504, 306, 118], "900 K": [748, 550, 352, 161]}}, "conductivity_over_relaxation_time_1e18_per_ohm_m_s": {"300 K": [0.0088, 0.087, 0.85, 7.1], "600 K": [0.0073, 0.073, 0.72, 6.4], "900 K": [0.0061, 0.061, 0.61, 5.6]}, "conductivity_over_relaxation_time_by_axis_1e18_per_ohm_m_s": {"a": {"300 K": [0.013, 0.13, 1.2, 11], "600 K": [0.012, 0.12, 1.2, 12], "900 K": [0.011, 0.11, 1.1, 11]}, "b": {"300 K": [0.0011, 0.011, 0.093, 0.21], "600 K": [0.00049, 0.0049, 0.045, 0.25], "900 K": [0.00035, 0.0035, 0.034, 0.29]}, "c": {"300 K": [0.012, 0.12, 1.2, 9.7], "600 K": [0.0096, 0.095, 0.94, 7.5], "900 K": [0.007, 0.07, 0.69, 5.7]}}, "fermi_level_below_the_valence_band_top_eV": {"300 K": [-0.13, -0.07, -0.01, 0.1], "600 K": [-0.32, -0.2, -0.07, 0.08], "900 K": [-0.53, -0.35, -0.17, 0.03]}, "conductivity_mass_in_electron_masses": {"300 K": [3.2, 3.2, 3.3, 4.0], "600 K": [3.9, 3.9, 3.9, 4.4], "900 K": [4.6, 4.6, 4.7, 5.1]}, "seebeck_mass_in_electron_masses": {"300 K": [3.0, 3.0, 3.0, 2.7], "600 K": [3.0, 3.0, 3.0, 3.2], "900 K": [3.1, 3.1, 3.1, 3.1]}, "highest_power_factor_over_relaxation_time_1e10_W_per_m_K2_s": {"300 K": 5.9, "600 K": 15, "900 K": 21}, "doping_at_that_power_factor_per_cm3": {"300 K": 3e+20, "600 K": 1e+21, "900 K": 1e+21}, "seebeck_coefficient_at_that_power_factor_microvolt_per_K": {"300 K": 165, "600 K": 154, "900 K": 195}, "gap_of_these_bands_eV": 4.57}, "structure": {"cell": {"a": 5.8, "b": 8.842, "c": 5.05}, "sites": [["Cd", "2a", 0, 0.039, 0], ["H", "2a", 0, 0.407, 0.2966], ["H", "2a", 0, 0.5965, 0.1406], ["H", "2a", 0, 0.5283, 0.7352], ["H", "4b", 0.1333, 0.2013, 0.5482], ["C", "2a", 0, 0.5289, 0.3195], ["C", "2a", 0, 0.5958, 0.5556], ["P", "2a", 0, 0.7972, 0.5768], ["O", "2a", 0, 0.2094, 0.6662], ["O", "2a", 0, 0.8567, 0.2966], ["O", "4b", 0.2129, 0.8517, 0.7371]], "relaxed_in": "r²SCAN+rVV10", "starting_structure": "a measured one from the Crystallography Open Database"}, "ground_state": {"method": "r²SCAN+rVV10", "program": "dft", "energy_above_hull_meV_per_atom": 140, "magnetic_order": "none"}, "notes_on_the_results": {"notes": ["The bands have a gap of 4.57 eV, against a gap of 4.57 eV without spin–orbit coupling.", "Within 0.3 eV of their top, the valence bands have maxima at the zone-boundary point k = (0, 0.5, 0) (one valley) and at Γ (one valley, 0.18 eV lower). Here k is in the reciprocal axes of the conventional cell. Valleys with a barrier of under 15 meV between them count as one. Where two bands cross, the interpolation can make the crossing look like a valley.", "The sums count the calculated bands' states within 1.2 eV of the band edges, with BoltzTraP2's limit on the Fermi function's argument (fd._FD_XMAX) set to 60. For the second set, our script finds the mean squared velocity at each energy in bins of 0.005 meV, on up to eight randomly shifted k-meshes.", "BoltzTraP2 interpolated the bands from 288 k-points that symmetry leaves distinct, and misses further points near the edges by about 1 meV. The crystal's lattice planes lie up to 8.8 Å apart, so each k-point near a band edge was put on a line of 12 across the zone, at right angles to those planes. As a check, the sums were repeated with lines of half as many, and with a Fourier series that is smoother from one line to the next, each time with other random shifts. That changes the given tables of Seebeck coefficients and conductivities by 2% or less, with a coefficient's size taken as at least 86 μV/K and at most 500.", "The values without an axis are for grains of all orientations side by side. It can conduct under 5% as well along b as it does at best, so the coefficient there is of little use.", "The highest power factor is sought among the dopings of 10¹⁷ to 10²¹ per cm³ that give the coefficient the carriers' own sign, and leave the Fermi level within 0.5 eV of the gap. At 600 and 900 K it is still rising at one of those limits.", "The remaining notes are on the crystal's structure and ground state.", "The crystal's relaxation moved far from the starting structure.", "Its volume ends 10% smaller and its cell's b ends 10% shorter than in the measured structure from which it began. The calculation leaves out thermal and zero-point expansion."]}, "run_times": {"this_property": ["r²SCAN single point (26 atoms, 36 k-points): 15 s on 4 vCPUs (AMD EPYC).", "r²SCAN single point (26 atoms, 150 k-points): 11 s on 16 vCPUs (AMD EPYC).", "r²SCAN single point with band energies (26 atoms, 36 k-points, bands at 49 k-points): 10 s on 16 vCPUs (AMD EPYC).", "r²SCAN single point with band energies (26 atoms, 36 k-points, bands at 8 k-points): 15 s on 4 vCPUs (AMD EPYC).", "r²SCAN+SOC single point with band energies, 3 runs (26 atoms, 36 k-points): from 27 s (bands at 36 k-points) to 44 s (bands at 70 k-points) on 16 vCPUs (AMD EPYC), summing to 1.7 min.", "r²SCAN+SOC single point with band energies (26 atoms, 36 k-points, bands at 159 k-points): 2.6 min on 16 vCPUs (Intel Xeon).", "BoltzTraP2, band interpolation and Boltzmann transport, 3 runs (26 atoms, 22 bands): from 40 s to 45 s (both of those: 288 irreducible k-points) on 4 vCPUs (AMD EPYC), summing to 2.1 min.", "BoltzTraP2, band interpolation and search for valleys (26 atoms, 22 bands, 135 irreducible k-points): 2 s on 4 vCPUs (Intel Xeon).", "Together these used 86 vCPU-minutes."]}}